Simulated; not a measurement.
{"fragment": "SiOCH(CH2N(CH3)2)(CH3)", "formula": "SiC5H12NO", "face": "Cu(111)", "about": "Part of a network of reactions for the thermal atomic layer deposition of Cu on itself. The slab was cut from the crystal at rev-vdW-DF2's lattice (a = 3.608 Å), and is 6.2 Å thick, with its lowest 50% of atoms held. In rev-vdW-DF2's tests of this slab with Cl, CO and an adatom, a finer k-mesh than the energies' moved an energy of adsorption by up to 0.02 eV (1.4%), a wider cell (where the site was the same) by 0.03 eV (2.2%), and more held layers by 0.04 eV (3.0%), where the percentages are of those energies' mean size.", "method": "Plane-wave PAW DFT. rev-vdW-DF2 made the structures and vibrations, from starts that learned potentials proposed, and r²SCAN+rVV10, optB88-vdW and RPBE are single points on those structures. optB88-vdW is close kin to rev-vdW-DF2, so their agreement shows little, and RPBE has no dispersion, so it binds large fragments too weakly. A star marks what is adsorbed. Each fragment is alone in its cell on a clean face, where a film that grows is crowded and rough. Energies are electronic, with no zero-point energy unless they say so. The slab is Cu64, with its lowest 32 atoms held, in a cell of 0.90 nm² by 25 Å, with a dipole correction. Its k-mesh is 2×2 shifted for structures and 4×4 shifted for energies, which are extrapolated from a Gaussian smearing of 0.2 eV. Each energy had a search for lower electronic states. rev-vdW-DF2's also tested for a magnet, and the other methods have spin only where it found one. Free molecules and solids were relaxed in rev-vdW-DF2 too, in cells and meshes of their own, and each method has one cutoff for them and the slab. Atoms count as bonded within 1.22 times the sum of their covalent radii plus 0.1 Å, and hollows of different stacking aren't told apart. Wavenumbers are with the slab held still, so by the reduced mass the stretch of a bond to one of its atoms is too low, by up to about half where that atom is much the lighter.", "search": "The learned potential PET-MAD relaxed 112 starts, which were made by docking it at random sites. It then tried 96 changes to the lowest. Another learned potential relaxed 144 more starts. DFT relaxed 5 of the proposed structures.", "known_errors": ["Against 9 binding energies of H, O and small molecules on Ru, Rh and Ir, derived from measurements, the mean absolute error was 0.33 eV (29% of the mean size) in rev-vdW-DF2, 0.49 (43%) in r²SCAN+rVV10, 0.33 (29%) in optB88-vdW and 0.29 (25%) in RPBE. In rev-vdW-DF2, all of them were too strong. RPBE's error is mostly that of NH₃ and two alkanes, which it binds too weakly or not at all. In rev-vdW-DF2, 7 differences between them of over 0.2 eV (0.61 on average) were 25% off, and 100% had the right sign. So rev-vdW-DF2 missed our pass mark (0.2 eV and 25%, with differences under 50% off and 85% right in sign). Trends between faces are barely tested. No measured case had a halogen, a precursor or a large ligand, or was on Mo or a compound.", "A random 75 early fragments were searched again, about three times as hard and from another seed. In rev-vdW-DF2 that found a state over 0.1 eV lower (3% of a mean formation energy) in 6 of them, by at most 0.8 eV. The larger ones among them had had about 50 to 65 starts on PET-MAD, where later ones have 112."], "first_starts_that_became_something_else_on_PET-MAD": {"cyclo[CH(CH3)CH2N(CH3)2SiO]*": 7}, "formation_energy_eV": {"reaction": "5 CH4(g) + NH3(g) + H2O(g) + SiH4(g) → SiOCH(CH2N(CH3)2)(CH3)* + 8.5 H2(g)", "rev-vdW-DF2": 3.22, "r²SCAN+rVV10": 3.48, "optB88-vdW": 3.12, "RPBE": 5.91, "range": "2.79 eV, 71% of their mean size (0.36 eV without RPBE)", "signs": "agree"}, "in_rev-vdW-DF2": {"bonded": "Si to 3 Cu", "bonds_to_the_slab_Å": {"Si20–Cu(s)": [2.25, 2.26, 2.28]}, "own_bonds_Å": {"C1–C5": 1.52, "C5–C7": 1.54, "C7–N10": 1.48, "N10–C11": 1.47, "N10–C15": 1.47, "C5–O19": 1.45, "O19–Si20": 1.65}, "bader_charge_e": 0.31, "bader_charges_e": {"C1": 0.04, "C5": 0.45, "C7": 0.31, "N10": -0.93, "C11": 0.3, "C15": 0.29, "O19": -1.33, "Si20": 1.09}, "work_function_eV": {"clean": 5.02, "with_it": 3.9}, "d_band_centre_of_the_bonded_atoms_when_clean_eV": -2.44, "largest_move_of_a_slab_atom_Å": 0.27, "wavenumbers_cm-1": "46 57 71 90 108 141 170 179 212 218 229 276 297 314 333 356 405 446 471 499 761 829 887 901 942 996 1015 1022 1076 1092 1114 1154 1158 1225 1254 1303 1329 1355 1366 1385 1408 1421 1425 1432 1434 1442 1442 1451 2807 2842 2858 2864 2953 2959 2975 2976 3004 3015 3021 3030", "poses_and_their_eV_above_it_on_the_structures_mesh": [["Si to 3 Cu", 0.0], ["Si to 4 Cu", 0.01], ["Si to 3 Cu", 0.03]], "structure_Å": "C1 0.00 0.00 4.60; H2 -0.67 0.09 5.47; H3 0.51 0.96 4.45; H4 0.76 -0.76 4.82; C5 -0.79 -0.37 3.36; H6 -0.12 -0.40 2.48; C7 -1.54 -1.71 3.45; H8 -1.66 -2.00 4.52; H9 -2.54 -1.59 3.03; N10 -0.90 -2.83 2.72; C11 0.48 -3.06 3.16; H12 1.12 -2.20 2.90; H13 0.53 -3.23 4.26; H14 0.89 -3.94 2.65; C15 -1.69 -4.05 3.01; H16 -1.25 -4.91 2.48; H17 -2.72 -3.91 2.67; H18 -1.69 -4.26 4.10; O19 -1.77 0.68 3.15; Si20 -2.18 1.16 1.63; Cu(s) -3.58 1.93 0.05; Cu(s) -2.22 -0.39 -0.06; Cu(s) -0.86 1.93 -0.03"}, "run_times": ["a search for a fragment's poses with the learned potential PET-MAD (84 atoms): 799 s on 16 vCPUs (AMD EPYC).", "relaxations with a learned potential, and not DFT (84 atoms): 41 s on one shared H100.", "rev-vdW-DF2 relaxation of a slab, 6 runs (64 to 84 atoms): 33 to 320 s each on 16 vCPUs (AMD EPYC, Intel Xeon).", "rev-vdW-DF2 single point on a slab, with a search for lower electronic states, 3 runs (64 to 84 atoms): 22 to 565 s each on 16 vCPUs (AMD EPYC, Intel Xeon).", "r²SCAN+rVV10 single point on a slab, with a search for lower electronic states, 2 runs (64 to 84 atoms): 210 to 630 s each on 16 vCPUs (AMD EPYC, Intel Xeon).", "optB88-vdW single point on a slab, with a search for lower electronic states, 2 runs (64 to 84 atoms): 73 to 141 s each on 16 vCPUs (Intel Xeon).", "RPBE single point on a slab, with a search for lower electronic states, 2 runs (64 to 84 atoms): 50 to 159 s each on 16 vCPUs (AMD EPYC, Intel Xeon).", "rev-vdW-DF2 force constants of an adsorbate by finite differences in the DFT code, 4 runs (84 atoms): 408 to 673 s each on 16 vCPUs (AMD EPYC, Intel Xeon)."]}